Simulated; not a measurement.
{"formula": "MgCrPt6", "space_group": "P4/mmm", "property": "magnetic ground state among collinear orders", "method": {"name": "r²SCAN", "program": "dft", "known_error": "On metals of V to Ni other than oxides and halides in our tests, it told rightly whether a magnet has a net moment or is an antiferromagnet in 82 of 96, made strong magnets' net moments 14% too large on average, and gave moments to 13 of 22 that have no magnetic order. Its competing phases and elements may have used any of our builds. Put on one zero, their energies agreed within 0.13 meV per atom in nine of ten, but about one magnetic run in fifty ended in another state."}, "notes": ["The moments are spins alone, and a site's is that within a sphere whose radius is about 0.4 of its atom's shortest bond.", "A label such as Pt2 counts that element's sites, in the structure's order.", "The values with spin–orbit coupling rest on a further run, with no atom moved and the spins started along c. All the others leave it out.", "Plain r²SCAN's moments in the antiferromagnetic metals that we tested were about right where the measured ones are large, but 1 to 2 μB too high where those are about 2 μB or less. Plain r²SCAN also gives moments, small or large, to many metals that have no magnetic order."], "caution": "Some of these results are doubtful; see the notes after them.", "structure": {"cell": {"a": 3.908, "c": 7.845}, "sites": [["Mg", "1a", 0, 0, 0], ["Cr", "1b", 0, 0, 0.5], ["Pt", "1c", 0.5, 0.5, 0], ["Pt", "1d", 0.5, 0.5, 0.5], ["Pt", "4i", 0, 0.5, 0.254]], "relaxed_in": "r²SCAN", "starting_structure": "a calculated one from the Open Quantum Materials Database"}, "values": {"magnetic_order": "antiferromagnetic", "kind_of_order_is_decided_in_this_method": true, "net_moment_μB_per_formula_unit": 0.0, "site_moments_μB": {"Cr": [3.08, -3.08], "Pt2": [0.04, -0.04]}, "with_spin_orbit": {"sizes_of_spin_moments_μB": {"Cr": 3.06}}, "without_it_on_the_same_k_points": {"sizes_of_spin_moments_μB": {"Cr": 3.07}}, "list_of_orders": [{"order": "the ground state's order (spins opposed in none of the Cr–Cr pairs at 3.91 Å and all at 7.84 Å)", "energy_meV_per_magnetic_atom": -52}, {"order": "parallel spins", "energy_meV_per_magnetic_atom": 0}, {"order": "spins opposed in all of the Cr–Cr pairs at 3.91 Å and all at 7.84 Å", "energy_meV_per_magnetic_atom": 6.1}, {"order": "spins opposed in half of the Cr–Cr pairs at 3.91 Å and all at 7.84 Å", "energy_meV_per_magnetic_atom": 9.0}]}, "ground_state": {"method": "r²SCAN", "program": "dft", "energy_above_hull_meV_per_atom": 0}, "notes_on_the_results": {"notes": ["By their coarse meshes of k-points, the list's energies can be several meV off.", "Spins are parallel out to 7.82 Å, and opposed in all of the Cr–Cr pairs at 7.84 Å and in none at 8.74 Å. The spins form alternating (001) layers, 7.8 Å apart.", "This is the lowest state found from seven collinear starts. The list's distances and energies, per Cr, are from rougher runs with fewer k-points, on the structure relaxed from parallel spins. With the two compared states relaxed and with the full k-points, this state lies 52 meV per Cr below parallel spins. The list leaves out further states, from +12.8 up."]}}